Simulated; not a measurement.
{"formula": "Ga5Sn", "space_group": "Immm", "property": "Mössbauer parameters", "of": {"nucleus": "119Sn"}, "method": {"name": "r²SCAN", "program": "dft", "known_error": "In our tests its isomer shifts missed 27 measured ones by 0.12 mm/s on average, and its splittings were typically a quarter off, and too large for tin(II)."}, "notes": ["The parameters are for atoms at rest. Velocities are for the γ ray of 23.87 keV. The splitting has the sign of eQVzz, for the excited level's tabulated quadrupole moment Q of −132 mb (Stone, IAEA, INDC(NDS)-0833, 2021).", "The isomer shift is against CaSnO₃ or SnO₂, from the density at the nucleus by a straight line that is fitted to the measured shifts of 27 sites. How well it ranks similar crystals hasn't been tested.", "Spin–orbit coupling is left out, which can move the gradients at and beside Sn. In our tests it moved some heavy elements' by next to nothing, and Bi's in Bi₂Se₃ by over half.", "The remaining notes are on the crystal's structure and ground state.", "r²SCAN puts grey tin, the reference for Sn, about 0.1 eV per atom too far below white tin, the metal (against the real difference in Mehl et al., arXiv:2010.07168). So a metal's formation energy can be about 0.1 eV too high for each Sn atom, as our fit to measured intermetallics also finds, with a wide scatter. That changes its energy above the hull only where elemental Sn is a competing phase."], "caution": "The crystal's structure or ground state is in some doubt; see the notes after the results.", "values": {"sites": {"Sn": {"isomer_shift_mm_per_s": 2.57, "quadrupole_splitting_mm_per_s": 1.04, "Vzz_1e21_V_per_m2": -11.4, "asymmetry": 0.8, "Vzz_axis": "along b (towards a neighbouring Ga)"}}}, "structure": {"cell": {"a": 4.625, "b": 5.538, "c": 9.405}, "sites": [["Ga", "2a", 0, 0, 0], ["Ga", "4i", 0, 0, 0.3039], ["Ga", "4j", 0.5, 0, 0.1536], ["Sn", "2d", 0.5, 0, 0.5]], "relaxed_in": "r²SCAN", "starting_structure": "a calculated one from the Alexandria database"}, "ground_state": {"method": "r²SCAN", "program": "dft", "energy_above_hull_meV_per_atom": 139, "magnetic_order": "none"}, "notes_on_the_results": {"notes": ["By Löwdin's projections, Sn's valence shell holds 1.41 s and 2.19 p electrons, of which the p orbital along the axis of Vzz holds 0.79 electrons, and the two across it 0.70 each on average. These counts move charge from anions to cations, so they compare only between sites with like neighbours, and to about 0.03 electron. In our tests an imbalance of under 0.2 electron followed the gradient poorly. In a few test crystals an s electron was worth about +3.6 mm/s of shift, and a p electron −0.4.", "The remaining notes are on the crystal's structure and ground state.", "The crystal's relaxation began in space group C2/m with 6 atoms in the primitive cell, and ended within 0.03 Å of the higher symmetry of space group Immm.", "Started from a learned potential's guess instead, DFT relaxes the crystal into another form, with space group C2/m and 20.32 Å³ per atom, which is 11 meV per atom lower, and which the energy above the hull doesn't count."]}, "run_times": {"this_property": ["r²SCAN single point with electric field gradients (6 atoms, 3,645 k-points): 15 s on 16 vCPUs (AMD EPYC).", "r²SCAN single point with electric field gradients (6 atoms, 1,568 k-points): 20 s on 4 vCPUs (AMD EPYC).", "r²SCAN single point (6 atoms, 800 k-points): 17 s on 4 vCPUs (AMD EPYC).", "Together these used 6.5 vCPU-minutes."]}}